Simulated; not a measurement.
{"formula": "Ir2ZnB2", "space_group": "I4/mmm", "property": "phonon-limited electrical resistivity", "method": {"name": "Harmonic phonons and their coupling to the electrons by linear response in PBEsol, with spin–orbit coupling, and then the Boltzmann equation, whose result our own script scales to the converged plasma energy", "program": "dft", "known_error": "In our tests on 16 heavy metals it gave 0.6 to 1.3 times the measured resistivities, and typically 0.85 times."}, "notes": ["The mesh of phonons stands for a supercell 12 Å wide. The electrons' smearing of 0.4 eV, with which the phonons were calculated, can hide a weak charge-density wave. For the sums over the Fermi surface, the phonons and their coupling were interpolated onto a much denser mesh.", "The resistivity that is given without an axis is the inverse of the conductivity's mean over directions, the mean free path is a mean too, and the plasma energy a root mean square.", "In our tests on 19 superconductors, which were without spin–orbit coupling, λ in PBEsol missed the value inferred from experiment by a factor of 1.4 on average.", "It's in PBEsol since we don't run r²SCAN's linear response with spin–orbit coupling."], "caution": "Some of these results are doubtful; see the notes after them.", "values": {"resistivity_300K_microohm_cm": 15, "resistivity_by_axis_300K_microohm_cm": {"a": 10, "c": 97}, "resistivity_rise_300K_percent_per_K": 0.4, "resistivity_77K_microohm_cm": 2.4, "resistivity_of_8nm_wire_along_best_of_three_axes_300K_microohm_cm": 33, "current_weighted_mean_free_path_300K_nm": 31, "drude_lifetime_300K_fs": 55, "electronic_thermal_conductivity_by_wiedemann_franz_300K_W_per_m_K": 50, "plasma_energy_eV": 2.5, "plasma_energy_by_axis_eV": {"a": 2.9, "c": 1.1}, "root_mean_square_fermi_speed_1e6_m_per_s": 0.49, "states_of_both_spins_at_fermi_level_per_eV_per_atom": 0.11, "electron_phonon_coupling_lambda": 0.09, "transport_electron_phonon_coupling": 0.08, "phonon_energy_below_which_half_of_the_transport_coupling_lies_meV": 15, "phonon_energy_below_which_half_of_the_resistivity_at_77K_lies_meV": 12}, "structure": {"cell": {"a": 2.967, "c": 12.607}, "sites": [["Ir", "4e", 0, 0, 0.3729], ["Zn", "2a", 0, 0, 0], ["B", "4d", 0, 0.5, 0.25]], "relaxed_in": "r²SCAN", "starting_structure": "a measured one from the Crystallography Open Database"}, "ground_state": {"method": "r²SCAN", "program": "dft", "energy_above_hull_meV_per_atom": 0, "magnetic_order": "none"}, "notes_on_the_results": {"notes": ["The ground state is a semimetal, whose bands overlap by under 0.5 eV, so the values depend strongly on where the functional puts the bands' edges. Two such crystals that we compared with measurements got only about a third of their measured resistivities.", "The values aren't for the structure given, but for the one to which it relaxes again in PBEsol without spin–orbit coupling, where its volume is 1.2% smaller.", "The density of states is averaged over much less than 0.1 eV, and a mean over that range differs from it.", "In μΩ cm, the resistivity is 1207 times the transport coupling, λ_tr, over the square of the plasma energy in eV, times 0.88 for how fully 300 K excites the phonons, and times 1.05 for the rest: the current favours the states that scatter least, and the bands change within kT of the Fermi level. The rise with temperature and the value at 77 K are by Ziman's formula, which at 77 K lay 10 to 80% above the full Boltzmann equation in our tests.", "The wire is a square one along a, the best of three directions at right angles, whose walls scatter every electron diffusely. Wires in other directions may differ: in our two tests on cubic metals, they gave up to 7% more in NiAl, and about twice as much in ReO₃.", "The mean free path isn't scaled to the converged plasma energy, and its convergence with the mesh for the Fermi surface wasn't checked. With an eighth of the points on the mesh for the Fermi surface, the resistivity comes out 1% higher, and changes by up to 2% along single directions, and the wire's differs by 1%. The full mesh's density of states is within 3% of the converged one. The phonons' own mesh wasn't refined. The phonons were calculated directly at none of the wavevectors that would double the primitive cell, so an instability there could be missed."]}, "run_times": {"this_property": ["PBEsol single point, 2 runs (5 atoms): 5 s (243 k-points) and 5 s (1,600 k-points) on 4 vCPUs (Intel Xeon).", "PBEsol relaxation (5 atoms, 675 k-points, 9 steps): 19 s on 4 vCPUs (Intel Xeon).", "PBEsol+SOC DFPT electron–phonon coupling with its ground state, Boltzmann resistivity and Eliashberg equations (5 atoms, 675 k-points, 25-point q-mesh, 12,800-point fine k- and q-mesh): 70 min on 60 vCPUs (Intel Xeon).", "Together these used 70 vCPU-hours."]}}